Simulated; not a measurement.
{"formula": "RbW3Cl9", "space_group": "P-3", "property": "infrared spectrum", "method": {"name": "r²SCAN+U (U = 3 eV on W), from the harmonic vibrations at Γ and the Born charges, with those charges from Berry phases, and with the electronic permittivity in HSE06", "program": "dft", "known_error": "In our tests of r²SCAN on 200 measured infrared and Raman lines of 41 crystals, half of the frequencies were within 1.6% and nine in ten within 7%, soft ones worst, but no intensity was compared with a measurement; none of those tests was on a magnet."}, "notes": ["In our tests HSE06's electronic permittivity was 5% below the measured one in MnO, and 7 to 25% below PBEsol+U's in four oxides.", "By symmetry, the optical modes are 13Ag + 13Eg, seen in Raman spectra alone; and 12Au + 12Eu, seen in infrared spectra alone.", "Only a few kinds of bond are examined in naming a mode's motion, so it may also stretch others.", "The magnetic order has less symmetry than the atoms, and the modes are averaged over its domains, so any splitting that it causes is left out.", "The lines are at their harmonic, transverse frequencies. Stability away from Γ wasn't calculated. Intensities are areas, averaged over directions and for a mole of the formula as it's written. A relative one has the largest as 100, and is null where symmetry forbids the line. Brackets give the direction of the field that is absorbed. Only the main shares of the kinetic energy are given.", "The values leave out spin–orbit coupling.", "The remaining notes are on the crystal's structure and ground state.", "The gap in r²SCAN+U may be too narrow, but a U on Mo or W can also open a gap in a crystal that is really a metal.", "The magnetic orders were compared without spin–orbit coupling, which is strong on W, and can change which is lowest.", "r²SCAN+U can choose the wrong magnetic order, or give one to a crystal that really has none."], "caution": "Some of these results are doubtful; see the notes after them.", "values": {"infrared_active_lines": 24, "strongest_line_cm-1": 263, "its_intensity_km_per_mol": 285, "total_intensity_km_per_mol": 1026, "highest_polar_longitudinal_frequency_cm-1": 327, "lines": [{"frequency_cm-1": 18, "symmetry": "Ag", "relative_intensity": null, "raman_active": true, "kinetic_energy": "Cl 40%, Rb 35%, W 25%", "motion": "turns W₆Cl₁₈ groups"}, {"frequency_cm-1": 34, "symmetry": "Eg", "relative_intensity": null, "raman_active": true, "kinetic_energy": "Cl 55%, W 36%", "motion": "turns W₆Cl₁₈ groups"}, {"frequency_cm-1": 49, "symmetry": "Au (∥ c)", "relative_intensity": 11, "raman_active": false, "kinetic_energy": "Rb 90%"}, {"frequency_cm-1": 49, "symmetry": "Ag", "relative_intensity": null, "raman_active": true, "kinetic_energy": "Rb 62%, Cl 21%, W 17%"}, {"frequency_cm-1": 50, "symmetry": "Eu (⊥ c)", "relative_intensity": 15, "raman_active": false, "kinetic_energy": "Rb 84%"}, {"frequency_cm-1": 57, "symmetry": "Eg", "relative_intensity": null, "raman_active": true, "kinetic_energy": "Rb 86%"}, {"frequency_cm-1": 77, "symmetry": "Ag", "relative_intensity": null, "raman_active": true, "kinetic_energy": "W 86%", "motion": "bends W₆Cl₁₈ groups"}, {"frequency_cm-1": 81, "symmetry": "Eg", "relative_intensity": null, "raman_active": true, "kinetic_energy": "W 70%, Cl 29%", "motion": "bends W₆Cl₁₈ groups"}, {"frequency_cm-1": 86, "symmetry": "Ag", "relative_intensity": null, "raman_active": true, "kinetic_energy": "W 73%, Cl 27%", "motion": "bends W₆Cl₁₈ groups"}, {"frequency_cm-1": 87, "symmetry": "Eu (⊥ c)", "relative_intensity": 1, "raman_active": false, "kinetic_energy": "Cl 62%, W 36%", "motion": "bends W₆Cl₁₈ groups"}, {"frequency_cm-1": 89, "symmetry": "Au (∥ c)", "relative_intensity": 0, "raman_active": false, "kinetic_energy": "W 54%, Cl 46%", "motion": "bends W₆Cl₁₈ groups"}, {"frequency_cm-1": 90, "symmetry": "Eg", "relative_intensity": null, "raman_active": true, "kinetic_energy": "W 82%", "motion": "bends W₆Cl₁₈ groups"}, {"frequency_cm-1": 90, "symmetry": "Eu (⊥ c)", "relative_intensity": 0, "raman_active": false, "kinetic_energy": "Cl 85%", "motion": "bends W₆Cl₁₈ groups"}, {"frequency_cm-1": 103, "symmetry": "Au (∥ c)", "relative_intensity": 0, "raman_active": false, "kinetic_energy": "W 71%, Cl 29%", "motion": "bends W₆Cl₁₈ groups"}, {"frequency_cm-1": 105, "symmetry": "Eu (⊥ c)", "relative_intensity": 0, "raman_active": false, "kinetic_energy": "W 74%, Cl 26%", "motion": "bends W₆Cl₁₈ groups"}, {"frequency_cm-1": 107, "symmetry": "Ag", "relative_intensity": null, "raman_active": true, "kinetic_energy": "Cl 96%", "motion": "bends W₆Cl₁₈ groups"}, {"frequency_cm-1": 107, "symmetry": "Eg", "relative_intensity": null, "raman_active": true, "kinetic_energy": "Cl 98%", "motion": "bends W₆Cl₁₈ groups"}, {"frequency_cm-1": 125, "symmetry": "Ag", "relative_intensity": null, "raman_active": true, "kinetic_energy": "Cl 100%", "motion": "bends W₆Cl₁₈ groups"}, {"frequency_cm-1": 128, "symmetry": "Au (∥ c)", "relative_intensity": 5, "raman_active": false, "kinetic_energy": "Cl 91%", "motion": "bends W₆Cl₁₈ groups"}, {"frequency_cm-1": 131, "symmetry": "Eg", "relative_intensity": null, "raman_active": true, "kinetic_energy": "Cl 98%", "motion": "bends W₆Cl₁₈ groups"}, {"frequency_cm-1": 131, "symmetry": "Eu (⊥ c)", "relative_intensity": 4, "raman_active": false, "kinetic_energy": "Cl 89%", "motion": "bends W₆Cl₁₈ groups"}, {"frequency_cm-1": 139, "symmetry": "Eu (⊥ c)", "relative_intensity": 1, "raman_active": false, "kinetic_energy": "Cl 76%, W 23%", "motion": "bends W₆Cl₁₈ groups"}, {"frequency_cm-1": 146, "symmetry": "Au (∥ c)", "relative_intensity": 0, "raman_active": false, "kinetic_energy": "Cl 76%, W 24%", "motion": "bends W₆Cl₁₈ groups"}, {"frequency_cm-1": 148, "symmetry": "Eg", "relative_intensity": null, "raman_active": true, "kinetic_energy": "Cl 62%, W 38%", "motion": "bends W₆Cl₁₈ groups"}, {"frequency_cm-1": 152, "symmetry": "Ag", "relative_intensity": null, "raman_active": true, "kinetic_energy": "Cl 63%, W 37%", "motion": "bends W₆Cl₁₈ groups"}, {"frequency_cm-1": 155, "symmetry": "Au (∥ c)", "relative_intensity": 1, "raman_active": false, "kinetic_energy": "Cl 78%, W 21%", "motion": "bends W₆Cl₁₈ groups"}, {"frequency_cm-1": 156, "symmetry": "Eg", "relative_intensity": null, "raman_active": true, "kinetic_energy": "Cl 95%", "motion": "bends W₆Cl₁₈ groups"}, {"frequency_cm-1": 158, "symmetry": "Eu (⊥ c)", "relative_intensity": 3, "raman_active": false, "kinetic_energy": "Cl 80%, W 19%", "motion": "bends W₆Cl₁₈ groups"}, {"frequency_cm-1": 159, "symmetry": "Au (∥ c)", "relative_intensity": 0, "raman_active": false, "kinetic_energy": "Cl 100%", "motion": "bends W₆Cl₁₈ groups"}, {"frequency_cm-1": 160, "symmetry": "Ag", "relative_intensity": null, "raman_active": true, "kinetic_energy": "Cl 97%", "motion": "bends W₆Cl₁₈ groups"}, {"frequency_cm-1": 263, "symmetry": "Ag", "relative_intensity": null, "raman_active": true, "kinetic_energy": "Cl 100%", "motion": "stretches W–Cl antisymmetrically"}, {"frequency_cm-1": 263, "symmetry": "Eu (⊥ c)", "relative_intensity": 100, "raman_active": false, "kinetic_energy": "Cl 90%", "motion": "stretches W–Cl"}, {"frequency_cm-1": 264, "symmetry": "Eg", "relative_intensity": null, "raman_active": true, "kinetic_energy": "Cl 93%", "motion": "stretches W–Cl"}, {"frequency_cm-1": 265, "symmetry": "Au (∥ c)", "relative_intensity": 38, "raman_active": false, "kinetic_energy": "Cl 91%", "motion": "stretches W–Cl"}, {"frequency_cm-1": 267, "symmetry": "Eu (⊥ c)", "relative_intensity": 6, "raman_active": false, "kinetic_energy": "Cl 93%", "motion": "stretches W–Cl antisymmetrically"}, {"frequency_cm-1": 269, "symmetry": "Au (∥ c)", "relative_intensity": 7, "raman_active": false, "kinetic_energy": "Cl 92%", "motion": "stretches W–Cl antisymmetrically"}, {"frequency_cm-1": 269, "symmetry": "Ag", "relative_intensity": null, "raman_active": true, "kinetic_energy": "Cl 82%, W 18%", "motion": "stretches W–Cl antisymmetrically"}, {"frequency_cm-1": 270, "symmetry": "Eg", "relative_intensity": null, "raman_active": true, "kinetic_energy": "Cl 82%, W 18%", "motion": "stretches W–Cl antisymmetrically"}, {"frequency_cm-1": 291, "symmetry": "Ag", "relative_intensity": null, "raman_active": true, "kinetic_energy": "Cl 95%", "motion": "stretches W–Cl"}, {"frequency_cm-1": 296, "symmetry": "Au (∥ c)", "relative_intensity": 2, "raman_active": false, "kinetic_energy": "Cl 86%", "motion": "stretches W–Cl antisymmetrically"}, {"frequency_cm-1": 297, "symmetry": "Eu (⊥ c)", "relative_intensity": 14, "raman_active": false, "kinetic_energy": "Cl 88%", "motion": "stretches W–Cl antisymmetrically"}, {"frequency_cm-1": 298, "symmetry": "Eg", "relative_intensity": null, "raman_active": true, "kinetic_energy": "Cl 97%", "motion": "stretches W–Cl"}, {"frequency_cm-1": 308, "symmetry": "Eu (⊥ c)", "relative_intensity": 0, "raman_active": false, "kinetic_energy": "Cl 85%, W 15%", "motion": "stretches W–Cl"}, {"frequency_cm-1": 308, "symmetry": "Eg", "relative_intensity": null, "raman_active": true, "kinetic_energy": "Cl 93%", "motion": "stretches W–Cl"}, {"frequency_cm-1": 314, "symmetry": "Au (∥ c)", "relative_intensity": 55, "raman_active": false, "kinetic_energy": "Cl 87%", "motion": "stretches W–Cl"}, {"frequency_cm-1": 315, "symmetry": "Au (∥ c)", "relative_intensity": 2, "raman_active": false, "kinetic_energy": "Cl 85%", "motion": "stretches W–Cl"}, {"frequency_cm-1": 317, "symmetry": "Eu (⊥ c)", "relative_intensity": 92, "raman_active": false, "kinetic_energy": "Cl 87%", "motion": "stretches W–Cl"}, {"frequency_cm-1": 319, "symmetry": "Eg", "relative_intensity": null, "raman_active": true, "kinetic_energy": "Cl 76%, W 24%", "motion": "stretches W–Cl"}, {"frequency_cm-1": 326, "symmetry": "Ag", "relative_intensity": null, "raman_active": true, "kinetic_energy": "Cl 76%, W 24%", "motion": "stretches W–Cl"}, {"frequency_cm-1": 332, "symmetry": "Ag", "relative_intensity": null, "raman_active": true, "kinetic_energy": "Cl 92%", "motion": "stretches W–Cl symmetrically"}]}, "structure": {"cell": {"a": 9.483, "c": 8.737}, "sites": [["Rb", "2d", "1/3", "2/3", 0.0667], ["W", "6g", 0.0231, 0.2019, 0.6465], ["Cl", "6g", 0.0251, 0.2204, 0.1788], ["Cl", "6g", 0.0446, 0.42, 0.807], ["Cl", "6g", 0.1695, 0.7534, 0.5005]], "relaxed_in": "r²SCAN+U (U = 3 eV on W)", "starting_structure": "a measured one from the Crystallography Open Database"}, "ground_state": {"method": "r²SCAN+U", "program": "dft", "energy_above_hull_meV_per_atom": 142, "magnetic_order": "ferrimagnetic"}, "notes_on_the_results": {"notes": ["The second strongest line, at 317 cm⁻¹, is 92% as strong as the strongest, so a small error could make them change places.", "The Born charges, as means over directions and each element's atoms, are 1.52 for Rb, 1.81 for W and −0.77 for Cl. A line's dipole needn't follow from the mean Born charges, since their principal values run from −2.42 to −0.08 for Cl.", "The lowest vibration at Γ, at 18 cm⁻¹, is too near zero to tell whether the crystal would distort.", "The remaining notes are on the crystal's structure and ground state.", "Its volume ends 8% larger than in the measured structure from which it began, which is beyond the usual error.", "The lowest calculated mixture of competing phases rests on the fitted energy of W, with which that metal's compounds are usually off by 0.1 eV for each of its atoms, and seldom by over 0.3. Alloys and other metal-rich compounds of W are left out in r²SCAN+U, and one of them might lower the mixture.", "Its opposed W moments are equal, as in an antiferromagnet, and it counts as ferrimagnetic only because the cell that was calculated lacks the symmetry that relates their sites in the structure that is given.", "In its magnetic order, a distortion shifts atoms by up to 0.10 Å, which is averaged out in the structure that is given.", "A U works against bonds between atoms of Mo or W, and favours moments in their place: in our tests with r²SCAN, it removed the pairs of MoO₂'s measured structure, and took the real La₂Mo₂O₇ from 9 to 67 meV per atom above the hull. Here such atoms have moments and lie near enough to bond, so those moments, the structure and any gap may be false, and the crystal may seem more stable than it is."]}, "run_times": {"this_property": ["r²SCAN+U finite-difference Γ-point phonons with their ground state (26 atoms, 3×3×3 k-mesh, spin-polarised): 30 min on 16 vCPUs (AMD EPYC).", "r²SCAN+U single point with Berry-phase polarisation, 157 runs (26 atoms, 36 k-points, spin-polarised): 21 s to 1.8 min each on 16 vCPUs, summing to 1.9 h.", "HSE06 single point (26 atoms, 8 k-points, spin-polarised): 10 min on 16 vCPUs (Intel Xeon).", "HSE06 DFPT permittivity and Born charges with their ground state (26 atoms, 8 k-points, further k-points of its own for the field's response, spin-polarised): 16 min on 32 vCPUs (AMD EPYC).", "Together these used 49 vCPU-hours."]}}